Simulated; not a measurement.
{"formula": "MgMnSnF6", "space_group": "P312", "property": "lattice thermal conductivity", "of": {"temperature_K": 300}, "method": {"name": "harmonic phonons by finite displacements in r²SCAN+U", "program": "Our DFT code for the forces and phonopy 4.13 for the interpolation, with our own scripts for the force constants and sums", "known_error": "In our tests of r²SCAN, 11 of 136 crystals with a measured structure had an imaginary mode, and in 7 crystals whose lowest mode was at 20i to 73i cm⁻¹, VASP's lay within 9 cm⁻¹ of it."}, "notes": ["The values leave out spin–orbit coupling.", "The remaining notes are on the crystal's structure and ground state.", "In our tests on five chlorides and bromides, the gap in r²SCAN with a U was up to 1.5 eV too narrow. We have tested no fluoride, whose gap may be several eV too narrow.", "r²SCAN+U can choose the wrong magnetic order, or give one to a crystal that really has none."], "caution": "Some of these results are doubtful; see the notes after them.", "values": {"conductivity_W_per_m_K": null}, "structure": {"cell": {"a": 5.43, "c": 5.032}, "sites": [["Mg", "1a", 0, 0, 0], ["Mn", "1c", "1/3", "2/3", 0], ["Sn", "1f", "2/3", "1/3", 0.5], ["F", "6l", 0.0189, 0.3161, 0.7831]], "relaxed_in": "r²SCAN+U (U = 1.7 eV on Mn)", "starting_structure": "a calculated one from the Alexandria database"}, "ground_state": {"method": "r²SCAN+U", "program": "our DFT code", "energy_above_hull_meV_per_atom": 70, "magnetic_order": "ferromagnetic", "kind_of_order_is_decided_in_this_method": false}, "notes_on_the_results": {"notes": ["No conductivity was calculated, since the Boltzmann equation needs every phonon to be real.", "There are imaginary modes at 2 of the 4 wavevectors that were calculated. The lowest calculated mode is 28i cm⁻¹ at L. It has 52% of its kinetic energy on F, 20% on Sn and 19% on Mn. F moves furthest. So the crystal would distort at 0 K, unless zero-point motion prevents it. Heat can make such a structure stable, which harmonic phonons can't show.", "The remaining notes are on the crystal's structure and ground state.", "The magnetic order is undecided, since the lowest states are too close to rank with confidence.", "The gap depends on the order: in r²SCAN+U and on the same k-points, another state, with opposed spins and no net moment, has a gap that is 0.28 eV wider."]}, "run_times": {"this_property": ["Our DFT code, r²SCAN+U single point, 13 runs (9 atoms, 96 k-points, spin-polarised): 21 to 31 s each on 4 vCPUs (AMD EPYC), summing to 6.1 min.", "Our DFT code, r²SCAN+U single point, 34 runs (18 atoms, 48 k-points, spin-polarised): 11 to 16 s each on 16 vCPUs (AMD EPYC), summing to 7.8 min.", "Our DFT code, PBEsol+U single point (9 atoms, 81 k-points, spin-polarised): 7 s on 4 vCPUs (AMD EPYC).", "Our DFT code, PBEsol+U relaxation (9 atoms, 81 k-points, spin-polarised, 5 steps): 13 s on 4 vCPUs (AMD EPYC).", "Our DFT code, PBEsol+U relaxation (9 atoms, 392 k-points, spin-polarised, 2 steps): 9 s on 16 vCPUs (AMD EPYC).", "Our DFT code, PBEsol+U single point with band energies, 3 runs (9 atoms, 392 k-points, spin-polarised): from 25 s (bands at 21 k-points) to 30 s (bands at 67 k-points) on 4 vCPUs (AMD EPYC), summing to 81 s.", "Our DFT code, PBEsol+U DFPT permittivity and Born charges with their ground state (9 atoms, 81 k-points, further k-points of its own for the field's response, spin-polarised): 44 s on 4 vCPUs (AMD EPYC).", "phonopy, phonon spectrum and thermal properties from given force constants (9 atoms): 4 s on 4 vCPUs (AMD EPYC).", "phonopy, phonon density of states from given force constants (9 atoms): 4 s on 4 vCPUs (AMD EPYC).", "Together these used 2.7 vCPU-hours."]}}